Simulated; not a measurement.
{"formula": "Ni3Ga", "space_group": "I4/mmm", "property": "optical response and colour of a metal", "method": {"name": "r²SCAN", "program": "dft", "known_error": "In our tests on 21 metals, its reflectance near 633 nm missed the measured one by 4 percentage points in the median, but by 19 to 28 in copper, TiN and AuAl₂, and in an earlier test by 38 in VN."}, "notes": ["The spectrum is that of independent particles, without local fields or spin–orbit coupling. The free electrons' damping isn't calculated, but taken as 0.1 eV. The transitions between bands are smeared by 0.1 eV, and their lifetimes, which would smooth peaks and dips, are left out.", "A reflectance is a flat surface's at normal incidence, and the colour is that of its mirror reflection in daylight. They and ε are means over polarisations. The film is free-standing and has that mean ε, and the sunlight is AM1.5G. The sphere is far smaller than the wavelength, and a value for a range is a mean over photon energy.", "These are the figures of the magnetic order that is given, and can change much with that order. The plasma energy and colour can be far off if the moments are false.", "The lowest plasmon is taken as the first energy at which ε₁ rises through zero with an ε₂ under 2, or under 5 if that zero is sharp. The strongest peak of energy loss can lie far higher. Over 8 eV ε₁ often grazes zero, so the plasmon can be many eV wide, and another zero could have counted. Its energy hasn't been tested against measurement."], "caution": "The crystal's structure or ground state is in some doubt; see the notes after the results.", "values": {"unscreened_plasma_energy_of_free_electrons_eV": 5.15, "least_unscreened_plasma_energy_over_polarisations_eV": 4.57, "polarisation_of_plasmon_and_onset": "along c", "lowest_plasmon_eV": 17.19, "interband_onset_eV": null, "reflectance_percent": {"450 nm": 57, "550 nm": 65, "633 nm": 68, "650 nm": 68}, "permittivity_at_633_nm": {"ε1": -13, "ε2": 21}, "interband_ε2": {"0.5 eV": 39, "0.75 eV": 43, "1 eV": 46, "1.25 eV": 43, "1.5 eV": 32, "2 eV": 19, "3 eV": 8.4, "5 eV": 8.0}, "plasmonic_quality_−ε1/ε2_at_633_nm": 0.61, "colour_CIELAB": {"L*": 85, "a*": -1, "b*": 7, "C*": 7}, "sunlight_absorbed_by_an_opaque_piece_percent": 34, "daylight_through_a_10_nm_film_percent": 25, "width_of_hyperbolic_range_eV": 0.0, "absorption_of_a_small_sphere_in_water_um2_per_um3": {"400 to 700 nm": 20, "700 to 1350 nm": 3.8}, "mean_interband_ε2_from_800_to_2500_nm": 41}, "structure": {"cell": {"a": 3.611, "c": 6.799}, "sites": [["Ni", "2a", 0, 0, 0], ["Ni", "4d", 0, 0.5, 0.25], ["Ga", "2b", 0, 0, 0.5]], "relaxed_in": "r²SCAN", "starting_structure": "a calculated one from the Alexandria database"}, "ground_state": {"method": "r²SCAN", "program": "dft", "energy_above_hull_meV_per_atom": 31, "magnetic_order": "ferromagnetic", "kind_of_order_is_decided_in_this_method": false}, "notes_on_the_results": {"notes": ["The free electrons' plasma energy is 5.15 eV (4.6 across c and 6.1 along c). The plasmon is given for light polarised along c, where the crystal conducts best. That polarisation's ε₁ first rises through zero at 3.73 eV, but with an ε₂ of 6.9 that is too damped to count as a plasmon. The lowest zero that is sharp, or has little loss, is the plasmon at 17.19 eV.", "Up to 8 eV, the mean ε₂ of the transitions between bands has local peaks of 46 at 1.0 eV and 8.8 at 5.3 eV. For light polarised along c, the ε₂ of the transitions between bands is already over 1 at 0.3 eV, the lowest energy that is looked at, so no onset is given. A clear window, in which it stays under 1 just above the plasmon, is looked for only where the plasmon lies under 5 eV.", "At 633 nm, depending on the polarisation, it reflects 69% across c and 66% along c, a contrast of 3 points.", "Between 0.5 and 5 eV, a small sphere of it in water absorbs with its most prominent peak at 3.58 eV, where its cross-section for each volume is 51 μm² per μm³ and ε is −1.3 + 6.4i for the polarisation that absorbs most. The sphere's plasmon needs ε₁ near −3.5 and a small ε₂.", "From 7.25 eV to 7.62 eV, ε₁ is negative for one polarisation and positive for another, and that is the widest of several such stretches. But to count as hyperbolic it has to be larger in size than ε₂ in both, and no such range is 0.05 eV wide. Within that stretch it comes nearest at 7.57 eV, where ε is −0.50 + 5.4i across c and 0.68 + 6.8i along c.", "The remaining notes are on the crystal's structure and ground state.", "The crystal lies 31 meV per atom above another structure of this formula, one from the Materials Project in space group Pm-3m.", "The magnetic order is undecided, since the lowest states are too close to rank with confidence. DFT often gives a metal weak moments that the real one lacks, so this one's may not be real."]}, "run_times": {"this_property": ["r²SCAN single point with independent-particle optics (4 atoms, 4,800 k-points, 66 bands, k·p interpolation between the k-points, spin-polarised): 2.6 min on 4 vCPUs (AMD EPYC)."]}}